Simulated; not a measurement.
{"formula": "Bi2WO6", "space_group": "P4_2/mnm", "property": "elastic stiffness", "method": {"name": "r²SCAN, from the stresses under small strains with the atoms relaxed, at 0 K", "program": "dft", "known_error": "In our tests of r²SCAN on semiconductors and insulators without moments, the bulk modulus was typically 6% from the measured one (167 crystals), and the shear modulus 4%, mostly too high (57)."}, "notes": ["The values leave out spin–orbit coupling.", "The remaining notes are on the crystal's structure and ground state.", "The gap in r²SCAN is typically 20 to 30% too narrow, by our tests.", "With spin–orbit coupling a gap in r²SCAN is usually too narrow, so it needn't be nearer the real one than the gap without."], "caution": "Some of these results are doubtful; see the notes after them.", "structure": {"cell": {"a": 5.035, "c": 10.352}, "sites": [["Bi", "4e", 0, 0, 0.3363], ["W", "2a", 0, 0, 0], ["O", "4f", 0.2751, 0.2751, 0], ["O", "8j", 0.3189, 0.3189, 0.363]], "relaxed_in": "r²SCAN", "starting_structure": "a calculated one from the Alexandria database"}, "values": {"bulk_modulus_GPa": null, "shear_modulus_GPa": null, "young_modulus_GPa": null, "poisson_ratio": null, "elastically_stable": null, "elastic_constants_GPa": null, "density_g_per_cm3": 8.83}, "measured": ["Measured on Bi2WO6 (Pca21): density 9.5 g/cm³."], "ground_state": {"method": "r²SCAN", "program": "dft", "energy_above_hull_meV_per_atom": 128, "magnetic_order": "none"}, "notes_on_the_results": {"notes": ["A strain of about 1% moves atoms by up to 0.29 Å, and that cell ends about 7 meV per atom below the relaxed crystal. So the crystal is unstable, or only a small barrier keeps it from a lower structure, and there are no reliable elastic constants. Atoms of the site O2, counting that element's sites in the structure's order, move furthest, one of them roughly along [211], under the strain ε₂ = −1%, ε₅ = +1.5% (x along a and y in the plane of a and b).", "A linear fit to the stresses all the same gives, in GPa, C₁₁ = 79.1, C₁₂ = 53.7, C₁₃ = 106, C₃₃ = 228, C₄₄ = 44.3, C₆₆ = 141 (atoms relaxed under strains of about 1%, x along a and y in the plane of a and b). Hill's mean of those gives a bulk modulus of 74.7 GPa and a shear modulus of 38.9 GPa. These numbers may be far off, and don't count as results.", "That fit includes the lower structure's stress, so its numbers aren't this crystal's.", "The remaining notes are on the crystal's structure and ground state.", "The crystal lies 128 meV per atom above another structure of this formula, a measured one (COD 2108252) in space group Pca2_1."]}, "run_times": {"this_property": ["r²SCAN relaxation in a fixed cell for the elastic constants, 4 runs (18 atoms, 64 k-points): from 14 s (5 steps) to 36 s (10 steps) on 16 vCPUs (AMD EPYC), summing to 86 s."]}}